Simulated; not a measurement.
{"formula": "ZnGe2F6", "space_group": "C2/c", "property": "Bader charges", "method": {"name": "r²SCAN+rVV10, with Bader's analysis of the density", "program": "our DFT code", "known_error": "In our tests on over 100 crystals, our DFT code's and VASP's mean charges of an element differed by 0.01 e in the median, and by about 0.3 e at most, in perchlorates, where our DFT code's match a calculation with all the electrons."}, "notes": ["A Bader charge is not an oxidation state: in a salt it's usually smaller, and in an alloy it also counts how the atoms share the space.", "Our own script averages the atoms' charges, and gives any maximum of the density on a bond between two like atoms of a non-metal or metalloid to those atoms.", "The remaining notes are on the crystal's structure and ground state.", "The gap of a halide in r²SCAN+rVV10 is typically 25 to 35% too narrow, by our tests."], "caution": "The crystal's structure or ground state is in some doubt; see the notes after the results.", "values": {"mean_charges_e": {"Zn": 1.52, "Ge": 1.52, "F": -0.76}, "mean_basin_volumes_Å3": {"Zn": 9.0, "Ge": 22.7, "F": 14.9}}, "structure": {"cell": {"a": 10.577, "b": 12.151, "c": 5.927, "beta": 126.97}, "sites": [["Zn", "4e", 0, 0.054, 0.25], ["Ge", "8f", 0.1818, 0.3806, 0.1847], ["F", "8f", 0.1039, 0.0698, 0.6863], ["F", "8f", 0.1856, 0.1489, 0.4117], ["F", "8f", 0.1494, 0.5157, 0.2664]], "relaxed_in": "r²SCAN+rVV10", "starting_structure": "a calculated one from the Alexandria database"}, "ground_state": {"method": "r²SCAN+rVV10", "program": "our DFT code", "energy_above_hull_meV_per_atom": 120, "magnetic_order": "none"}, "notes_on_the_results": {"notes": ["The basins leave out 6% of the cell, where the density is under 0.001 electrons per bohr³.", "The remaining notes are on the crystal's structure and ground state.", "The crystal's relaxation moved far from the starting structure."]}, "run_times": {"this_property": ["Our DFT code, r²SCAN+rVV10 single point with Bader charges (18 atoms, 135 k-points): 16 s on 16 vCPUs (AMD EPYC)."]}}